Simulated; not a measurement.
{"series": "Guests put into the same voids of amorphous Ti₄₂Si₈N₅₀, in which only the guest changes", "guest": "Zn", "host": "amorphous Ti₄₂Si₈N₅₀", "what": "One extra Zn atom, put in turn into each cell's roomiest void and the roomiest that lies 4.5 Å or more from that, and the lowest way that was found out of the place in which it comes to rest. That can be the site of a host atom, which it has pushed away. These are single hops, often uphill or with neighbours moving too, and not a path across the film.", "method": "Plane-wave PAW DFT in our DFT code, in neutral cells at the host's own lattice, with a Gaussian smearing of 0.1 eV and no vibrational terms. r²SCAN relaxed the atoms to about 0.025 eV/Å, and ran climbing-image elastic bands to 0.06, at the one k-point (¼, ¼, ¼) and without the program's default test that a top has only one unstable direction. Its energies are single points with a search for lower electronic states, on a shifted 2×2×2 mesh, with a smooth cutoff centred on 510 eV, and are extrapolated to no smearing. PBEsol and RPBE have the same structures, scaled to the host's volume in that functional, with no relaxation or search of their own, so a very low barrier can come out negative. They start from r²SCAN's state, or for a foreign guest from V to Ni afresh, with a moment on it.", "search": "The learned potential PET-MAD-S 1.6 let the guest fall, up to six times, to any lower state that it found within 2 Å or behind a barrier under 0.3 eV. It then pulled it in up to 16 directions until it rested in a well 2 Å or more away, and relaxed up to six of those paths. r²SCAN ran up to four of the lowest. From r²SCAN's start, another learned potential then made bands to up to 32 points around the guest, and r²SCAN ran up to three of the lowest. Where r²SCAN met a lower start, both searches proposed again from there, for up to six rounds in all. r²SCAN's lowest band from the last start that moves the guest 1.8 Å or more is given, with any that ends in a well preferred.", "definitions": "The solution energy is the cell's with the guest, less the host's and that of an atom of the guest's element. Where the host relaxed to a lower state once the guest was taken out, that state is the reference (host_settled_by_eV). The barrier is the path's top over its start, and the top over the element is the sum of those two. Any settling of the glass along the path counts in its top and end. An element's reference is its crystal, relaxed in each functional: hexagonal close-packed Zn. A rate is (kT/h) exp(−barrier/kT), with that prefactor assumed, for a guest that is already at the start. It ignores the hop back, and so is no rate of diffusion. Neighbours lie within 0.45 Å of the sum of the two covalent radii. Charges and volumes are Bader's, and are null where the program warned of unstable basins at or beside the guest, and for Be, whose charges proved erratic. Moments are Hirshfeld's, and in a host that is otherwise no magnet a small one on the cell alone may be an artefact. atoms_near lists those within 3.6 Å of the guest, by their x, y and z from it in Å. band is at the one k-point, and gives each image's distance of the guest from its start in Å, and its energy in eV. Of the other bands, an unfinished one was usually stopped as too high, so its top is no saddle, and one to no well ends under 0.05 eV below its top. band's_warnings are the program's own codes. estimated_change_at_a_relaxed_volume_eV comes from the pressures and the bulk modulus, and isn't included in any value.", "lab_check": "This missed its check. It rests on three loose measurements of Cu's activation energy, with a mark of 25% on average. The last probably includes the energy of solution, and our mean top over the element is 58% under it. We found no value that we could use for amorphous Ta–N, Ta–Si–N, Ti–Si–N, W–N or a carbide. In 32 scored cases in metallic glasses the same barrier was on average 53% off, and too low in all. So these single hops' barriers and rates shouldn't be taken for those of long-range diffusion. No solution energy was checked.", "known_errors": "Sites differ, so in nitrides and carbides a case's mean solution energy has a standard error of about 0.24 eV (34% of its typical size), and its mean barrier one of 0.23 eV (18%). In other hosts those are 0.16 eV (26%) and 0.18 eV (16%). A missed path leaves a barrier too high, and a missed site leaves a solution energy too high and usually its barrier too low. A settling of the glass that no run exposed counts as binding, and leaves a solution energy too low. The later rounds of the search lowered the first round's top by over 0.1 eV in 161 of 791 voids. In 5% of hops the motion across the top is chiefly the host's, so the barrier of the guest's own step may differ. In 15 cases, a search twice as hard from another seed moved 90 solution energies by a mean of 0.24 eV (31% of their mean size): 22 down and 14 up by over 0.1 eV, and at worst by 2.0. It moved 88 barriers by a mean of 0.29 eV (22% of their mean size): 22 down and 24 up by over 0.1 eV, and at worst by 2.5. It moved those 15 cases' mean barriers by a mean of 0.16 eV (12% of their mean size). Going from the one k-point to the mesh moved 1309 barriers of voids and vacancies by a mean of 0.05 eV (5% of their mean size), and a 3×3×3 mesh then moved 16 voids' barriers by a mean of 0.02 eV (1% of their mean size). VASP's r²SCAN, on the same structures, differed from 23 barriers by a mean of 0.005 eV (0.5% of their mean size). The test of a top's order left 13 voids' barriers unchanged, 12 of them in metallic glasses. Three more, in trial cells of nitrides, gave no comparison, as the repeat found a lower start. No larger cell was tried.", "the_host": {"cells": "3 periodic cells with no surface, chosen from four or five for a low energy and no strong Bragg peak, though so small a cell can be partly ordered or demixed. Learned potentials quenched them from the melt (NEP89, under 1 GPa, at about 100 and 400 K/ps; PET-MAD-S 1.6 at about 200 K/ps), with springs to keep hot anions from pairing. The learned PET-MAD-S 1.6 annealed each briefly and kept whichever of 560 or more local disturbances, swaps of unlike atoms among them, lowered it, and r²SCAN relaxed it to about zero stress. Such a glass can still settle further, and a deposited film can be more porous, less pure or crystalline.", "atoms_in_a_cell": {"N": 60, "Si": 10, "Ti": 50}, "in_r²SCAN_without_spin": {"density_g_cm3": 4.37, "one_cell's_rough_bulk_modulus_GPa": 180, "states_at_the_Fermi_level_per_eV_and_atom": 0.34, "mean_Bader_charges_e": {"N": -1.82, "Si": 1.97, "Ti": 1.79}}}, "over_the_voids": {"top_over_the_element_eV": {"count": 6, "mean": {"r²SCAN": 2.49, "PBEsol": 2.11, "RPBE": 2.56}, "r²SCAN's_range": [1.17, 3.35], "r²SCAN's_standard_error": 0.31, "methods'_agreement_beyond_0.05_eV": {"on_each_member's_sign": {"agree": 6, "disagree": 0}, "on_each_pair's_order": {"agree": 13, "disagree": 1, "too_close_to_tell": 1}}}}, "voids": [{"cell": 1, "top_over_the_element_eV": {"r²SCAN": 2.46, "PBEsol": 2.07, "RPBE": 2.39}, "in_r²SCAN": {"start's_distance_from_the_void_Å": 1.1, "at_the_start": {"neighbours": {"N": {"count": 3, "shortest_Å": 1.97, "mean_Å": 2.06}, "Si": {"count": 1, "shortest_Å": 2.77, "mean_Å": 2.77}, "Ti": {"count": 5, "shortest_Å": 2.69, "mean_Å": 2.93}}, "charge_e": 1.07, "volume_Å³": 11.2, "moment_μB": 0.0, "atoms_near": "N -0.74 1.82 -0.11; N 0.78 -1.53 -1.19; N -1.25 -1.19 1.22; N 2.12 0.97 -0.78; N -1.86 -0.64 -1.77; Ti -0.72 -2.59 -0.16; Ti -1.78 0.92 1.87; Si 2.12 -0.50 -1.71; Ti -2.39 1.42 -1.09; Ti 1.01 2.86 -0.14; N -0.09 1.37 2.86; Ti -0.34 -0.81 -3.10; Ti -3.07 -1.14 -0.11; Si 3.12 1.15 0.68; N 2.63 0.55 2.23; Si 1.26 0.43 3.30"}, "host_atoms_displaced_over_1_Å_at_the_start": {}, "rise_in_the_cell's_pressure_on_insertion_GPa": 0.67, "estimated_change_at_a_relaxed_volume_eV": {"solution_energy": -0.01, "barrier": -0.01}, "at_the_top": {"neighbours": {"N": {"count": 2, "shortest_Å": 2.15, "mean_Å": 2.22}, "Si": {"count": 1, "shortest_Å": 2.77, "mean_Å": 2.77}, "Ti": {"count": 5, "shortest_Å": 2.48, "mean_Å": 2.78}}, "charge_e": 0.14, "volume_Å³": 15.4, "moment_μB": 0.0, "atoms_near": "N -0.90 0.40 1.92; N 2.03 -0.45 0.97; Ti 0.91 1.49 1.77; Ti -2.42 -0.03 0.74; Ti -0.47 -2.25 -1.29; N -0.51 -0.74 -2.61; Si 1.97 -1.94 0.05; N -1.97 -2.17 0.13; N 1.43 2.60 0.18; N 1.71 -1.80 -1.64; Ti 2.76 1.01 -0.63; N 1.72 0.97 -2.36; Si 1.24 -0.66 -2.77; N 0.69 -3.10 0.42; Ti -0.35 3.18 -0.63; Ti -0.42 1.30 -3.00; N -1.63 2.26 -1.77"}, "moving_most_across_the_top": "the guest", "at_the_end": {"neighbours": {"N": {"count": 2, "shortest_Å": 2.11, "mean_Å": 2.2}, "Ti": {"count": 7, "shortest_Å": 2.57, "mean_Å": 2.81}}, "charge_e": 0.08, "volume_Å³": 15.3, "moment_μB": 0.0}, "jump_Å": 3.25, "neighbours_left_behind": 6, "other_atoms_that_moved_over_1_Å": [], "band": [[0.0, 0.0], [0.5, 0.29], [1.1, 0.83], [1.7, 0.91], [2.3, 1.16], [2.8, 0.94], [3.0, 0.71], [3.2, 0.64]], "other_bands'_tops_eV": ["1.16", "1.79", "3.59", "1.79 (unfinished)"], "moved_with_spin": false, "rise_in_the_cell's_pressure_from_start_to_top_GPa": 0.28}}, {"cell": 1, "doubts": ["Some of these results are doubtful; see the notes after them."], "top_over_the_element_eV": {"r²SCAN": 2.6, "PBEsol": 2.31, "RPBE": 2.67}, "host_settled_by_eV": {"r²SCAN": 0.54}, "in_r²SCAN": {"start's_distance_from_the_void_Å": 0.2, "at_the_start": {"neighbours": {"N": {"count": 3, "shortest_Å": 2.09, "mean_Å": 2.1}, "Ti": {"count": 6, "shortest_Å": 2.83, "mean_Å": 3.04}}, "charge_e": 0.96, "volume_Å³": 11.4, "moment_μB": 0.0, "atoms_near": "N 0.97 1.09 -1.49; N 0.01 -2.05 -0.46; N 0.77 0.93 1.74; N -1.96 0.10 -1.35; N -0.77 2.57 0.39; Si 2.49 0.36 -1.24; Ti -1.47 1.40 1.97; Ti -1.50 -1.72 -1.72; Ti -0.55 0.84 -2.83; N 2.52 -1.37 -1.11; N 0.66 -2.14 2.21; Ti 1.80 -2.57 0.48; Ti -1.12 -2.80 1.06; Ti -2.33 2.06 -0.77; Si 2.54 1.10 1.71; Ti 0.35 3.14 -1.11; Ti 0.89 -0.57 3.22; N 3.36 0.68 0.27; Ti 1.22 -2.56 -2.07; Ti -3.48 -0.56 0.21; Ti 0.86 3.08 1.51; N -3.18 1.23 1.01; N -0.18 -1.33 -3.34"}, "host_atoms_displaced_over_1_Å_at_the_start": {"Ti": 1}, "rise_in_the_cell's_pressure_on_insertion_GPa": 0.26, "estimated_change_at_a_relaxed_volume_eV": {"solution_energy": 0.0, "barrier": -0.01}, "at_the_top": {"neighbours": {"N": {"count": 3, "shortest_Å": 1.91, "mean_Å": 1.97}, "Si": {"count": 1, "shortest_Å": 2.43, "mean_Å": 2.43}, "Ti": {"count": 4, "shortest_Å": 2.43, "mean_Å": 2.89}}, "charge_e": 1.05, "volume_Å³": 9.9, "moment_μB": 0.0, "atoms_near": "N -1.87 0.17 -0.32; N 1.38 1.19 -0.84; N -0.17 -1.16 1.62; Si 1.57 -1.33 1.28; Ti -0.78 0.76 -2.17; N -0.07 -1.19 -2.26; N 2.05 0.29 1.67; N 2.17 -1.72 -0.30; Ti -2.40 -0.94 1.38; Ti 0.09 0.61 2.92; N -1.39 1.53 2.18; Si 2.75 1.17 0.29; Si 1.32 -2.07 -1.84; Ti -2.58 1.93 0.36; Ti 1.03 3.21 -0.20"}, "moving_most_across_the_top": "the guest", "at_the_end": {"neighbours": {"N": {"count": 3, "shortest_Å": 2.06, "mean_Å": 2.13}, "Ti": {"count": 6, "shortest_Å": 2.56, "mean_Å": 2.73}}, "charge_e": 0.52, "volume_Å³": 11.5, "moment_μB": 0.0}, "jump_Å": 3.85, "neighbours_left_behind": 8, "other_atoms_that_moved_over_1_Å": ["Ti 2.0", "N 1.0"], "band": [[0.0, 0.0], [0.1, 0.48], [0.1, 0.96], [0.3, 0.49], [0.3, 0.64], [0.3, 0.3], [0.8, 0.94], [1.7, 1.54], [2.7, 1.79], [3.5, 1.52], [3.9, 1.38]], "other_bands'_tops_eV": ["1.83", "2.12", "2.12 (unfinished)", "2.20 (unfinished)", "2.23 (unfinished)"], "proposed_paths_that_gave_no_band": 1, "moved_with_spin": false, "rise_in_the_cell's_pressure_from_start_to_top_GPa": 0.81}, "notes_on_the_results": {"doubts": ["The host settled by 0.5 eV around this guest, so its cell is no longer quite the one that other guests met."]}}, {"cell": 2, "top_over_the_element_eV": {"r²SCAN": 1.17, "PBEsol": 0.65, "RPBE": 1.27}, "host_settled_by_eV": {"r²SCAN": 0.22}, "in_r²SCAN": {"start's_distance_from_the_void_Å": 1.1, "at_the_start": {"neighbours": {"N": {"count": 2, "shortest_Å": 2.01, "mean_Å": 2.12}, "Si": {"count": 2, "shortest_Å": 2.32, "mean_Å": 2.46}, "Ti": {"count": 2, "shortest_Å": 2.55, "mean_Å": 2.87}}, "charge_e": 0.45, "volume_Å³": 14.8, "moment_μB": 0.0, "atoms_near": "N 0.95 -1.73 0.37; N -1.33 -0.85 -1.57; Si 1.10 1.51 -1.38; Ti -1.23 -2.23 0.10; Si -2.02 0.28 1.61; N -0.32 2.12 -2.18; N 1.63 2.67 -0.25; Ti 2.86 -1.09 0.89; N 2.50 0.45 2.08; Ti -1.75 0.81 -2.78; Si -3.14 1.28 -0.16; Ti -0.01 3.34 0.97"}, "host_atoms_displaced_over_1_Å_at_the_start": {"Ti": 1}, "rise_in_the_cell's_pressure_on_insertion_GPa": 0.8, "estimated_change_at_a_relaxed_volume_eV": {"solution_energy": -0.02, "barrier": 0.01}, "at_the_top": {"neighbours": {"N": {"count": 2, "shortest_Å": 2.05, "mean_Å": 2.07}, "Si": {"count": 1, "shortest_Å": 2.32, "mean_Å": 2.32}, "Ti": {"count": 5, "shortest_Å": 2.69, "mean_Å": 2.91}}, "charge_e": null, "moment_μB": 0.0, "atoms_near": "N 0.83 -1.46 -1.17; N 0.09 -0.17 2.08; Si -2.27 0.40 -0.22; N 2.36 0.66 0.48; Ti 1.17 1.65 1.78; Ti -1.22 -1.87 -1.60; Ti 0.88 -2.81 0.32; Ti 2.76 -0.89 -0.71; Ti 2.13 -0.98 2.13; Ti -0.98 -1.87 2.57; N -1.14 -3.14 0.23; N 1.49 2.54 -1.86; Ti -0.15 3.37 -1.10; N -1.44 -0.64 -3.23"}, "moving_most_across_the_top": "Si, 2.3 Å from the guest", "at_the_end": {"neighbours": {"N": {"count": 1, "shortest_Å": 2.12, "mean_Å": 2.12}, "Si": {"count": 3, "shortest_Å": 2.33, "mean_Å": 2.4}, "Ti": {"count": 2, "shortest_Å": 2.69, "mean_Å": 2.92}}, "charge_e": 0.15, "volume_Å³": 16.3, "moment_μB": 0.0}, "jump_Å": 3.68, "neighbours_left_behind": 5, "other_atoms_that_moved_over_1_Å": ["Si 1.5"], "band": [[0.0, 0.0], [0.9, 0.42], [1.6, 0.56], [1.7, 1.65], [1.9, 1.63], [2.9, 1.51], [3.7, 1.29]], "other_bands'_tops_eV": ["1.98", "1.94 (unfinished)", "2.17 (unfinished)", "2.19 (unfinished)"], "moved_with_spin": false, "rise_in_the_cell's_pressure_from_start_to_top_GPa": -0.57}}, {"cell": 2, "took_the_site_of_a_host_atom": "Ti", "doubts": ["Some of these results are doubtful; see the notes after them."], "top_over_the_element_eV": {"r²SCAN": 3.06, "PBEsol": 2.85, "RPBE": 3.12}, "host_settled_by_eV": {"r²SCAN": 3.46}, "in_r²SCAN": {"start's_distance_from_the_void_Å": 3.1, "at_the_start": {"neighbours": {"N": {"count": 4, "shortest_Å": 1.93, "mean_Å": 2.1}, "Ti": {"count": 7, "shortest_Å": 2.58, "mean_Å": 2.87}}, "charge_e": 1.02, "volume_Å³": 9.7, "moment_μB": 0.0, "cell's_moment_μB": 1.1, "atoms_near": "N 0.24 1.03 -1.61; N -1.78 0.97 0.26; N -0.17 -1.99 0.51; N 0.38 0.44 2.31; N 2.51 -0.01 -0.01; Ti -1.11 -0.93 2.14; Ti 1.79 -1.67 1.04; Ti -2.11 0.75 -1.65; Ti -0.78 2.78 0.06; Si 0.93 -0.09 -2.77; Ti 2.21 1.03 1.69; Ti 2.23 1.78 -1.00; N -2.11 -1.15 -1.92; N 0.55 -1.70 -2.50; Ti -2.04 -2.44 -0.34; N 1.48 2.99 0.44; Ti 0.63 -3.13 -1.12"}, "host_atoms_displaced_over_1_Å_at_the_start": {"N": 8, "Si": 1, "Ti": 9}, "rise_in_the_cell's_pressure_on_insertion_GPa": 1.23, "estimated_change_at_a_relaxed_volume_eV": {"solution_energy": 0.14, "barrier": 0.01}, "at_the_top": {"neighbours": {"N": {"count": 5, "shortest_Å": 1.96, "mean_Å": 2.15}, "Ti": {"count": 6, "shortest_Å": 2.56, "mean_Å": 2.81}}, "charge_e": 1.03, "volume_Å³": 9.6, "moment_μB": 0.0, "cell's_moment_μB": 1.8, "atoms_near": "N 0.07 0.79 -1.79; N -1.92 0.80 0.11; N 0.38 0.19 2.06; N -0.29 -2.20 0.31; N 2.29 -0.36 -0.43; Ti -1.26 -1.17 1.89; Ti 1.65 -1.92 0.81; Ti 1.96 1.61 -1.15; Ti -0.97 2.65 -0.09; Ti -2.19 0.54 -1.80; Si 0.79 -0.32 -2.95; Ti 2.88 0.50 1.20; N 1.26 2.90 0.24; N 0.41 -1.94 -2.70; N -2.25 -1.34 -2.11; Ti -2.16 -2.61 -0.53; N -1.09 2.69 1.88"}, "moving_most_across_the_top": "Ti, 3.2 Å from the guest", "at_the_end": {"neighbours": {"N": {"count": 5, "shortest_Å": 1.93, "mean_Å": 2.15}, "Ti": {"count": 7, "shortest_Å": 2.71, "mean_Å": 2.88}}, "charge_e": 1.08, "volume_Å³": 9.9, "moment_μB": 0.0, "cell's_moment_μB": 1.6}, "jump_Å": 2.84, "neighbours_left_behind": 7, "other_atoms_that_moved_over_1_Å": ["Ti 2.5", "N 1.2"], "band": [[0.0, 0.0], [0.2, 0.27], [0.3, 1.65], [0.3, 0.03], [0.3, -0.52], [0.8, -0.35], [1.5, -0.21], [2.5, -0.59], [2.8, -0.76], [2.8, -0.84], [2.8, -1.1]], "other_bands'_tops_eV": ["1.68", "1.68", "2.22 (unfinished)", "2.23 (unfinished)", "2.56 (unfinished)"], "moved_with_spin": false, "rise_in_the_cell's_pressure_from_start_to_top_GPa": 0.13}, "notes_on_the_results": {"doubts": ["The motion across the top is chiefly that of other atoms, so the barrier of the hopping atom's own step may differ.", "The host settled by 3.5 eV around this guest, so its cell is no longer quite the one that other guests met."]}}, {"cell": 3, "top_over_the_element_eV": {"r²SCAN": 3.35, "PBEsol": 2.71, "RPBE": 3.59}, "in_r²SCAN": {"start's_distance_from_the_void_Å": 0.4, "at_the_start": {"neighbours": {"N": {"count": 1, "shortest_Å": 2.33, "mean_Å": 2.33}, "Ti": {"count": 5, "shortest_Å": 2.69, "mean_Å": 2.82}}, "charge_e": -0.38, "volume_Å³": 20.7, "moment_μB": 0.0, "atoms_near": "N -0.14 -1.04 2.08; N 0.00 1.78 1.74; Ti 0.09 -1.46 -2.25; Ti 2.07 1.60 0.86; Ti -0.31 -2.61 0.93; Si -0.33 0.49 2.81; Ti 0.89 1.67 -2.23; Ti -2.78 -0.80 -0.61; N -2.82 1.15 -0.28; N -1.05 2.24 -1.90; N -0.04 -3.05 -0.96; Ti -2.33 1.82 1.58; N -2.05 -1.23 -2.37; N 2.52 -0.10 2.39; Ti -0.25 3.50 -0.28; N 1.72 3.05 -0.74"}, "host_atoms_displaced_over_1_Å_at_the_start": {"N": 2}, "rise_in_the_cell's_pressure_on_insertion_GPa": 0.42, "estimated_change_at_a_relaxed_volume_eV": {"solution_energy": -0.01, "barrier": -0.01}, "at_the_top": {"neighbours": {"N": {"count": 5, "shortest_Å": 1.98, "mean_Å": 2.11}, "Ti": {"count": 6, "shortest_Å": 2.62, "mean_Å": 2.8}}, "charge_e": 1.05, "volume_Å³": 10.0, "moment_μB": 0.0, "atoms_near": "N 0.56 -1.87 -0.36; N 1.88 0.86 0.07; N -0.32 0.14 2.07; N -2.07 0.08 -0.43; N -0.05 0.75 -2.14; Ti -2.12 0.47 1.47; Ti -1.52 -1.04 -2.04; Ti 2.29 -1.44 0.56; Ti 1.85 0.45 -2.00; Ti 1.32 1.44 2.07; Ti -1.76 1.76 -1.80; Si 0.42 -0.99 3.20; N 1.51 -2.04 2.45; Ti 1.79 3.03 -0.63; Ti -3.25 -1.50 -0.19"}, "moving_most_across_the_top": "Ti, 2.7 Å from the guest", "at_the_end": {"neighbours": {"N": {"count": 5, "shortest_Å": 1.95, "mean_Å": 2.13}, "Ti": {"count": 6, "shortest_Å": 2.62, "mean_Å": 2.88}}, "charge_e": 1.07, "volume_Å³": 10.1, "moment_μB": 0.0, "cell's_moment_μB": 0.7}, "jump_Å": 3.81, "neighbours_left_behind": 4, "other_atoms_that_moved_over_1_Å": ["Ti 3.3"], "band": [[0.0, 0.0], [0.1, 0.51], [0.1, 1.16], [0.1, 1.11], [0.1, 0.75], [1.0, 1.0], [2.1, 1.71], [2.7, 2.43], [3.5, 2.86], [3.7, 2.96], [3.8, 2.61]], "other_bands'_tops_eV": ["3.12", "1.53 (to no well)"], "moved_with_spin": false, "rise_in_the_cell's_pressure_from_start_to_top_GPa": 0.19}}, {"cell": 3, "top_over_the_element_eV": {"r²SCAN": 2.3, "PBEsol": 2.04, "RPBE": 2.31}, "in_r²SCAN": {"start's_distance_from_the_void_Å": 0.8, "at_the_start": {"neighbours": {"N": {"count": 2, "shortest_Å": 2.11, "mean_Å": 2.2}, "Si": {"count": 1, "shortest_Å": 2.78, "mean_Å": 2.78}, "Ti": {"count": 6, "shortest_Å": 2.61, "mean_Å": 2.88}}, "charge_e": 0.01, "volume_Å³": 16.0, "moment_μB": 0.0, "atoms_near": "N 0.11 2.06 0.42; N 2.19 -0.36 0.60; Ti 2.12 1.52 0.20; Ti 1.75 -1.70 -1.01; Ti -2.61 -0.46 0.45; Si 1.12 0.37 -2.51; Ti -0.43 -2.57 1.17; Si -1.56 2.20 0.96; N 0.25 -1.37 2.66; N -2.13 0.88 2.07; N 0.36 -1.24 -2.82; N -2.61 -1.05 -1.40; N -2.62 1.76 -0.39; Ti -0.61 0.28 3.17; Ti -1.23 -2.25 -1.99; N 0.26 1.89 -2.69; Ti 2.21 -1.72 2.09; N 1.49 -3.10 0.61"}, "host_atoms_displaced_over_1_Å_at_the_start": {}, "rise_in_the_cell's_pressure_on_insertion_GPa": -0.2, "estimated_change_at_a_relaxed_volume_eV": {"solution_energy": 0.0, "barrier": -0.03}, "at_the_top": {"neighbours": {"N": {"count": 2, "shortest_Å": 1.98, "mean_Å": 1.99}, "Si": {"count": 1, "shortest_Å": 2.25, "mean_Å": 2.25}, "Ti": {"count": 3, "shortest_Å": 2.49, "mean_Å": 2.71}}, "charge_e": null, "moment_μB": 0.0, "cell's_moment_μB": 0.8, "atoms_near": "N -1.18 1.16 1.09; N 0.91 -1.42 1.08; Si -0.27 -0.63 -2.15; Ti -0.15 -0.30 2.47; Ti 0.23 -2.69 -0.35; N -1.18 0.85 -2.35; N 2.81 0.40 0.38; Ti -0.88 2.76 -0.33; N 1.28 2.59 -0.72; Si 2.67 1.56 -0.90; N 1.07 1.78 2.53; N -0.99 -2.24 -2.25; Ti 2.91 -1.65 0.80; Si -2.87 1.26 1.58"}, "moving_most_across_the_top": "the guest", "at_the_end": {"neighbours": {"N": {"count": 2, "shortest_Å": 1.91, "mean_Å": 1.94}, "Si": {"count": 2, "shortest_Å": 2.27, "mean_Å": 2.44}, "Ti": {"count": 3, "shortest_Å": 2.71, "mean_Å": 2.73}}, "charge_e": 0.55, "volume_Å³": 12.9, "moment_μB": 0.0}, "jump_Å": 2.56, "neighbours_left_behind": 5, "other_atoms_that_moved_over_1_Å": ["Ti 2.1"], "band": [[0.0, 0.0], [0.4, 1.32], [0.5, 1.36], [0.7, 1.49], [1.7, 1.92], [2.4, 1.75], [2.6, 1.62]], "other_bands'_tops_eV": ["2.63", "2.64", "2.63 (unfinished)", "3.03 (unfinished)", "2.75 (unfinished)"], "moved_with_spin": false, "rise_in_the_cell's_pressure_from_start_to_top_GPa": 1.23}}], "run_times": ["a search for paths on the learned potential PET-MAD-S 1.6 (121 atoms): 4,255 s on 16 vCPUs (Intel Xeon).", "r²SCAN relaxations and elastic bands in our DFT code, for a guest in a void, 16 runs (121 atoms): 37 to 162 s each on one H100.", "searches for saddles and their ends with a learned potential, and not DFT, 8 runs (121 atoms): 13 to 99 s each on one shared H100.", "searches for lower electronic states, and single points in r²SCAN, PBEsol and RPBE, in our DFT code, 10 runs (120 to 121 atoms): 33 to 164 s each on one H100.", "a search for paths on the learned potential PET-MAD-S 1.6, 3 runs (121 atoms): 2,344 to 3,937 s each on 4 vCPUs (AMD EPYC).", "r²SCAN relaxation of an element's crystal in our DFT code (2 atoms): 9 s on 8 vCPUs (AMD EPYC).", "PBEsol relaxation of an element's crystal in our DFT code (2 atoms): 6 s on 8 vCPUs (AMD EPYC).", "RPBE relaxation of an element's crystal in our DFT code (2 atoms): 7 s on 8 vCPUs (AMD EPYC).", "searches for lower electronic states, and single points in r²SCAN, PBEsol and RPBE, in our DFT code, 2 runs (120 atoms): 40 to 43 s each on one H200."]}